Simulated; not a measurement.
{"formula": "RbPSe6", "space_group": "Pca2_1", "property": "relaxed structure and ground state", "method": {"name": "RPBE", "program": "dft", "in_general": "The crystal is relaxed with density functional theory in a plane-wave PAW code, using RPBE, a GGA functional, with spin. DFT starts from a learned potential's guess (PET-MAD or PET-OMat) where that lies near the starting structure, and from the starting structure too where the guess goes far. A few collinear magnetic orders are tried wherever a moment survives, and the relaxation keeps the starting symmetry unless such an order lowers it. All this is at 0 K, for perfectly ordered crystals, without zero-point energy, spin–orbit coupling, a Hubbard U or long-range dispersion forces."}, "values": {"volume_Å3_per_atom": 43.18, "density_g_per_cm3": 2.84, "formation_energy_eV_per_atom": -0.325, "band_gap_eV": 1.68, "least_direct_gap_eV": 1.71, "magnetic_order": "none"}, "structure": {"cell": {"a": 12.937, "b": 8.156, "c": 13.095}, "sites": [["Rb", "4a", 0.1081, 0.0962, 0], ["P", "4a", 0.1622, 0.835, 0.3346], ["Se", "4a", 0.0791, 0.7274, 0.1884], ["Se", "4a", 0.099, 0.2348, 0.7198], ["Se", "4a", 0.1273, 0.0909, 0.3574], ["Se", "4a", 0.1428, 0.9739, 0.641], ["Se", "4a", 0.1539, 0.6672, 0.462], ["Se", "4a", 0.1698, 0.7859, 0.7785]], "relaxed_in": "RPBE", "starting_structure": "a measured one from the Crystallography Open Database", "before_relaxation": {"space_group": "Pca2_1", "cell": {"a": 11.776, "b": 6.858, "c": 11.46}, "sites": [["Rb", "4a", 0.1322, 0.19, 0], ["P", "4a", 0.166, 0.7753, 0.3067], ["Se", "4a", 0.0851, 0.679, 0.1334], ["Se", "4a", 0.103, 0.256, 0.6888], ["Se", "4a", 0.126, 0.0779, 0.3351], ["Se", "4a", 0.1291, 0.9362, 0.6114], ["Se", "4a", 0.1344, 0.5654, 0.4426], ["Se", "4a", 0.1461, 0.7378, 0.7781]]}}, "measured": ["Measured at an unlisted temperature: a = 11.776 Å, b = 6.858 Å and c = 11.460 Å (Chung et al., Inorganic Chemistry, 2004; COD 4310931). The relaxed volume is 49.3% larger. In the measured cell, the relaxed fractional coordinates put the farthest atom 0.75 Å from its measured place."], "notes_on_the_results": {"notes": ["Relaxed RbPSe₆: space group Pca2_1, 32 atoms in the primitive cell, 43.18 Å³ per atom, 2.84 g/cm³", "Neighbours: Rb has 8 Se at 3.78 to 3.93 Å [4 more Se at 4.69 to 4.83 Å]. P has 4 Se (2 at 2.16, 1 at 2.33 and 1 at 2.36 Å). Se1 and Se6 have 1 Se at 2.36 to 2.39 Å, 1 P at 2.33 to 2.36 Å (Se–Se–P 105°) and 1 Rb at 3.91 to 3.93 Å. Se2 has 2 Se at 2.36 and 2.43 Å (106° apart) and 1 Rb at 3.84 Å. Se3 has 1 P at 2.16 Å and 2 Rb at 3.88 and 3.90 Å. Se4 has 2 Se at 2.39 and 2.43 Å (106° apart) and 2 Rb at 3.78 and 3.84 Å. Se5 has 1 P at 2.16 Å and 1 Rb at 3.93 Å. The shortest Rb–P distance is 4.15 Å.", "The strongest bonds, judged by their lengths, form layers, and the shortest contact between those is Se–Se at 4.65 Å.", "DFT ends in this structure from a learned potential's guess, which lay near the starting structure.", "Formation energy: −0.325 eV per atom, from bcc Rb (space group Im-3m), black P (space group Cmce; measured enthalpies usually start from red P or else from white P, which lies higher) and trigonal Se (space group P3_121).", "Magnetism: no moments survive from a start with parallel spins.", "Band gap (RPBE): 1.68 eV, indirect, from the zone-boundary point k = (0, 0.5, 0) to Γ. The least direct gap is 1.71 eV, at Γ. Here k is in the reciprocal axes of the conventional cell."]}, "run_times": {"this_calculation": ["The learned potential PET-MAD, first guess at the structure, which DFT may not use (32 atoms): 13 s on 4 vCPUs (AMD EPYC).", "RPBE single point (32 atoms, 12 k-points, spin-polarised): 58 s on 4 vCPUs (AMD EPYC).", "RPBE relaxation, 3 runs (32 atoms): from 13 s (12 k-points, 2 steps) to 80 s (12 k-points, 19 steps) on 16 vCPUs (AMD EPYC), summing to 2.0 min.", "RPBE single point with band energies, 2 runs (32 atoms, 12 k-points): 19 s (bands at 14 k-points) and 2.0 min (bands at 47 k-points) on 16 vCPUs.", "Together these used 74 vCPU-minutes."]}}